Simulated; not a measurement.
{"formula": "Mn5Si3", "space_group": "I4/mcm", "property": "orbital make-up of the electronic states", "method": {"name": "r²SCAN, with Löwdin's projections of the states", "program": "our DFT code", "known_error": "In our tests on 61 crystals, our DFT code and VASP agreed within 0.05 eV on a centre and 1 point on a share nine times in ten, but another choice of orbitals often changes a share by 10 to 60% of itself, and typically moves a centre by 0.1 eV, or by 0.3 for an early metal's d and 0.7 for a metal's p."}, "notes": ["Our DFT code projects the states on free atoms' orbitals, made orthogonal by Löwdin's method, and our own script averages over energy, so counts and shares are approximate.", "A shell's centre is the mean energy of the middle 80% of its filled states, over all its element's atoms, and its marks are the means around their 10% and 90% points. Its count includes its share of the bonds, so a formally empty shell has one too.", "Energies are from the Fermi level, and states are counted down to −12 eV, or −17 for Si 3p. A shell may have gaps between its marks, so its centre is a mean and needn't be a level. Weight in a distant band can pull a mark far out, and the centre too.", "Densities of states are of both spins, and are converged to about 5%, except beside narrow peaks and in dips. Those at the Fermi level are averaged over about 0.1 eV, so beside a steep edge they take in its tail.", "The rest of the states lies in shells that aren't named, such as most elements' outer s, or in no orbital, as between the atoms. Most metals' empty p shells aren't projected on, so their neighbours' counts and shares take in part of that weight.", "The remaining notes are on the crystal's structure and ground state.", "r²SCAN can give a metal moments that are too large, or that the real one lacks, and can choose the wrong order."], "values": {"filled_shells": {"Mn 3d": {"electrons_per_atom": 5.9, "centre_eV": -2.34, "lower_mark_eV": -4.6, "upper_mark_eV": -0.6}, "Si 3p": {"electrons_per_atom": 3.2, "centre_eV": -4.17, "lower_mark_eV": -7.5, "upper_mark_eV": -1.7}}, "states_at_the_fermi_level_per_eV_per_atom": 0.47, "mean_states_per_eV_per_atom_in_ranges_from_the_fermi_level": {"−1.5 to 0 eV": 0.87, "−0.3 to 0 eV": 0.55, "0 to 0.3 eV": 0.39, "0 to 1.5 eV": 0.52}, "shares_at_the_fermi_level_percent": {"Mn 3d": 77, "Si 3p": 13, "the rest": 11}, "states_at_the_fermi_level_per_eV_per_atom_of_its_element": {"Mn 3d": 0.58, "Si 3p": 0.16}}, "structure": {"cell": {"a": 9.194, "c": 4.775}, "sites": [["Mn", "4b", 0, 0.5, 0.25], ["Mn", "16k", 0.0796, 0.2187, 0], ["Si", "4a", 0, 0, 0.25], ["Si", "8h", 0.1593, 0.6593, 0]], "relaxed_in": "r²SCAN", "starting_structure": "a guess, made by putting other elements into another crystal's structure, and relaxing or resizing it with learned potentials"}, "ground_state": {"method": "r²SCAN", "program": "our DFT code", "energy_above_hull_meV_per_atom": 61, "magnetic_order": "ferromagnetic"}, "notes_on_the_results": {"notes": ["Within 1.5 eV of the Fermi level the density of states, per eV and atom and averaged over about 0.1 eV, is highest (1.25) at −0.80 eV. Within 1.5 eV of the Fermi level it is lowest (0.37) at +0.20 eV.", "The remaining notes are on the crystal's structure and ground state.", "The crystal lies 61 meV per atom above another structure of this formula, a measured one (COD 9016260) in space group P6_3/mcm."]}, "run_times": {"this_property": ["Our DFT code, r²SCAN single point with density of states (16 atoms, 9×9×9 k-mesh, 16×16×16 k-mesh for the density of states, spin-polarised): 93 s on 16 vCPUs (AMD EPYC)."]}}